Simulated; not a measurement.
{"formula": "MgNiCuIn", "space_group": "F-43m", "property": "relaxed structure and formation energy", "method": {"name": "r²SCAN", "program": "dft", "known_error": "On alloys and other crystals with few anions or none in our tests, it missed measured formation enthalpies by 0.05 eV per atom and volumes by 1.5% on average. Its competing phases and elements may have used any of our builds. Put on one zero, their energies agreed within 0.13 meV per atom in nine of ten, but about one magnetic run in fifty ended in another state."}, "notes": ["A learned potential took the relaxation's first steps, and DFT finished it. No distortion of lower symmetry was looked for, except any that an order of spins or orbitals brings, so the crystal may be unstable against one.", "The hull is built from a list of measured and predicted phases of these elements, in the same method. Most of those were relaxed by a learned potential and then loosely by DFT, which in a few left the potential's cell as it was.", "In our tests the cohesive energies of 22 transition metals missed by 0.4 eV per atom on average, and a compound carries its elements' errors in proportion.", "The states at the Fermi level are averaged over about 0.1 eV.", "The formation energy is relative to hcp Mg, ferromagnetic fcc Ni, fcc Cu and tetragonal In.", "Our list of phases has no other structure of this formula, so none was compared."], "structure": {"cell": {"a": 6.204}, "sites": [["Mg", "4a", 0, 0, 0], ["Ni", "4c", 0.25, 0.25, 0.25], ["Cu", "4d", 0.75, 0.75, 0.75], ["In", "4b", 0.5, 0.5, 0.5]], "relaxed_in": "r²SCAN", "before_relaxation": {"source": "a calculated one from the Open Quantum Materials Database", "space_group": "F-43m", "cell": {"a": 6.254}, "sites": [["Mg", "4a", 0, 0, 0], ["Ni", "4c", 0.25, 0.25, 0.25], ["Cu", "4d", 0.75, 0.75, 0.75], ["In", "4b", 0.5, 0.5, 0.5]]}}, "values": {"formation_energy_eV_per_atom": -0.141, "energy_above_hull_meV_per_atom": 44, "cohesive_energy_eV_per_atom": 3.3, "band_gap_eV": 0.0, "states_at_fermi_level_per_eV_per_atom": 0.36, "unenhanced_sommerfeld_coefficient_mJ_per_K2_per_mol_of_atoms": 0.85, "density_g_per_cm3": 7.27, "volume_Å3_per_atom": 14.92, "magnetic_order": "none", "dimensions_of_bonding": 3, "is_polar": false, "nearest_neighbours_Å": {"Mg–Cu": 2.69, "Mg–Ni": 2.69, "Ni–In": 2.69}, "neighbours": {"Mg": "4 Ni at 2.69 Å, 4 Cu at 2.69 Å and 6 In at 3.10 Å", "Ni": "4 Mg at 2.69 Å, 4 In at 2.69 Å and 6 Cu at 3.10 Å", "Cu": "4 Mg at 2.69 Å, 4 In at 2.69 Å and 6 Ni at 3.10 Å", "In": "4 Ni at 2.69 Å, 4 Cu at 2.69 Å and 6 Mg at 3.10 Å"}, "lowest_mixture_of_other_formulas": [{"formula": "MgCu2", "space_group": "Fd-3m", "share_of_atoms": 0.375, "formation_energy_eV_per_atom": -0.126, "structure_is_from": "the Materials Project"}, {"formula": "MgNiIn", "space_group": "Fddd", "share_of_atoms": 0.375, "formation_energy_eV_per_atom": -0.218, "structure_is_from": "Alexandria"}, {"formula": "NiIn", "space_group": "P6/mmm", "share_of_atoms": 0.25, "formation_energy_eV_per_atom": -0.222, "structure_is_from": "the Materials Project"}], "energy_above_that_mixture_meV_per_atom": 44}, "notes_on_the_results": {"notes": ["No lower state came from starting with parallel or opposed spins."]}, "run_times": {"relaxation_and_ground_state": ["The learned potential PET-OMat, first guess at the structure, which DFT may not use (4 atoms): 10 s on 4 vCPUs (AMD EPYC).", "r²SCAN single point, 7 runs: from 5 s (4 atoms, 8×8×8 k-mesh, light settings) to 15 s (8 atoms, 256 k-points, spin-polarised, light settings) on 4 vCPUs (AMD EPYC), summing to 60 s.", "r²SCAN relaxation, 2 runs (4 atoms): 8 s (9×9×9 k-mesh, 4 steps) and 17 s (15×15×15 k-mesh, 5 steps) on 4 vCPUs (AMD EPYC).", "r²SCAN single point with band energies (4 atoms, 9×9×9 k-mesh, bands at 132 k-points): 7 s on 4 vCPUs (AMD EPYC).", "Together these used 6.8 vCPU-minutes."]}}